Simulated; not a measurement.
{"formula": "Ba4Zn2Ga3", "space_group": "C2/m", "property": "Bader charges", "method": {"name": "r²SCAN, with Bader's analysis of the density", "program": "our DFT code", "known_error": "In our tests on over 100 crystals, our DFT code's and VASP's mean charges of an element differed by 0.01 e in the median, and by about 0.3 e at most, in perchlorates, where our DFT code's match a calculation with all the electrons."}, "notes": ["Sites are numbered by element in the order of the structure's list, and are given only where an element's atoms differ by 0.05 e or more.", "A Bader charge is not an oxidation state: in a salt it's usually smaller, and in an alloy it also counts how the atoms share the space.", "Our own script averages the atoms' charges, and gives any maximum of the density on a bond between two like atoms of a non-metal or metalloid to those atoms.", "Electrons between the atoms, as in an electride, count as an atom's unless the density has a maximum there."], "structure": {"cell": {"a": 17.3, "b": 4.309, "c": 7.858, "beta": 105.71}, "sites": [["Ba", "4i", 0.2445, 0, 0.2008], ["Ba", "4i", 0.4237, 0, 0.6095], ["Zn", "4i", 0.4096, 0, 0.0373], ["Ga", "2a", 0, 0, 0], ["Ga", "4i", 0.0868, 0, 0.7705]], "relaxed_in": "r²SCAN", "starting_structure": "a calculated one from the Alexandria database"}, "values": {"mean_charges_e": {"Ba": 0.85, "Zn": -0.56, "Ga": -0.77}, "charges_of_unlike_sites_e": {"Ba1": 0.74, "Ba2": 0.97, "Ga1": -0.54, "Ga2": -0.88}, "mean_basin_volumes_Å3": {"Ba": 36.4, "Zn": 24.1, "Ga": 29.5}}, "ground_state": {"method": "r²SCAN", "program": "our DFT code", "energy_above_hull_meV_per_atom": 85, "magnetic_order": "none"}, "run_times": {"this_property": ["Our DFT code, r²SCAN single point with Bader charges (9 atoms, 405 k-points): 22 s on 16 vCPUs (Intel Xeon)."]}}